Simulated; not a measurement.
{"what": "Modifying a surface, as before an etch: O replaced by 2 Br, on bare rutile GeO₂(110)", "coverage": "6 exchanges in the cell, which is 5.6 per nm², or 1 for each (1×1) cell of the unreconstructed face", "series": "The coverage changes, through 1, 2, 3, 4 and 6 in the cell.", "method": "Plane-wave PAW DFT in our DFT code, with a smooth cutoff centred on 570 eV, a Γ-centred 2×2 mesh, a dipole correction, and Gaussian smearing of 0.02 eV, extrapolated to zero. Slabs and gases were relaxed in r²SCAN+rVV10. RPBE, rev-vdW-DF2 and HSE06 are single points on the r²SCAN+rVV10 structures and lattice, and of those only rev-vdW-DF2 has dispersion. The cell keeps the untreated lattice, so a modified layer can be strained. Energies have no zero-point, thermal or spin–orbit terms, and none is a barrier. Each slab's energy had a search for lower electronic states, spin-polarised ones included (a lighter one in HSE06). Each gas is the lowest of a few shapes, in each functional's own lowest spin, which needn't be the measured ground state.", "starting_surface": "Ge₄₈O₉₆, over 107.1 Å². The slab was cut from the bulk crystal, with 4 trilayers, of which the lowest 2 are held. Its back is bare and relaxed. Binding on this face changes with the number of layers. On the bare slab, split water is bound about 0.1 eV (7%) more weakly than with five or six.", "search": "Basin hopping with short anneals, on the learned potentials PET-MAD-XS and PET-MAD-S (1.6), which have no spin, tried 22,553 structures, with the added atoms on the surface, in its bonds and beneath it. From the lowest, 200 more were tried on another learned potential. The lowest structures at a lower coverage (repeated at other sites), at a neighbouring coverage (after a further search) and with other added elements were also tried here, first on a learned potential. The surface's own atoms could move, but none was added or lost beyond the exchange, which fixes only the net composition. A structure didn't count if a molecule had come off, if two like added atoms had bonded, if one lay among the held atoms, or if it stood over 6 Å above the starting top. DFT calculated 20 of them and relaxed 8, with PET-MAD-S choosing the optimiser's steps. The lowest in this cell needn't be the real surface's form, nor one that it can reach.", "known_errors": "This surface's values haven't been checked against measurements. On elemental metals, r²SCAN+rVV10 overbound 14 measured adatoms by a mean 12% of their bonds (0.41 eV), and RPBE erred by 5%. Against nine measured enthalpies of reactions among main-group gases, the bare electronic energies were off by a mean 2% (0.16 eV) in r²SCAN+rVV10, 8% in RPBE, 5% in rev-vdW-DF2 and 2% in HSE06. Against four of tungsten's fluorides, which also lack spin–orbit coupling, r²SCAN+rVV10 overbound by a mean 7% (0.9 eV). Removal energies haven't been checked against measurements, and aren't etch rates. They can jump by several eV between coverages, with how well the hole heals. Of about 1,600 whose remaining atoms another calculation also reached, a fifth were over 10% lower with the rest in its lowest known form. RPBE's removal energies can be far below the others'. In one test each on Si, TiN and HfO₂, relaxing the slabs in RPBE at its own volume raised them by 1, 5 and 19% (up to 0.65 eV), which closed under a fifth of that difference. A second search, twice as hard and from another seed, ended over 0.05 eV a cell above or below the first in 3 of 78 plain overlayers, and in 33 of 76 rebuilt layers. Those 33 differed by a median 3% of the mean reaction energy (0.04 eV), and four by over 10%. On the same structures and one k-point, VASP differed from our DFT code by a mean 0.7% in both 173 reaction energies (0.01 eV) and 100 removal energies (0.03 eV). Lower structures can still have been missed. A rebuilt layer's shift of levels depends on the structure that its search ended in, which all the methods share. In 76 such layers a second search moved it by a mean 22% (0.24 eV) in r²SCAN+rVV10, and by up to 2 eV, with a change of sign. It moved 78 plain overlayers' shifts by a mean 4%, and seven of those by 0.05 to 0.5 eV.", "lowest_structure_in_r²SCAN+rVV10": "Back bonds broken in the cell, besides those of the atoms that were exchanged: 22. Added atoms that lie beneath a neighbour: 2. Atoms other than H, N, O, S and halogens that lie over 1.2 Å from the starting places that they best match: 7 Ge (up to 6.0 Å; 5 lifted by over 1.5 Å, and at most 4.8). New bonds among the surface's own atoms: 7 Ge–O.", "reaction_energies_eV (negative is downhill)": [{"reaction": "O(surface) + 2 HBr(g) → 2 Br(surface) + H₂O(g)", "mean_from_the_starting_surface": {"r²SCAN+rVV10": -0.79, "RPBE": -1.05, "rev-vdW-DF2": -0.86, "HSE06": -0.93}, "methods_on_its_sign": "they agree", "mean_from_4_to_6_in_the_cell": {"r²SCAN+rVV10": -1.04, "RPBE": -2.85, "rev-vdW-DF2": -1.3, "HSE06": -2.0}}, {"reaction": "O(surface) + Br₂(g) → 2 Br(surface) + 1/2 O₂(g)", "mean_from_the_starting_surface": {"r²SCAN+rVV10": 0.65, "RPBE": 0.36, "rev-vdW-DF2": 0.68, "HSE06": 0.6}, "methods_on_its_sign": "they agree"}], "taking_off_an_atom": {"about": "The energy to take one atom of the surface into the gas, alone or with ligands from within 5 Å. PET-MAD-S ranked up to 12 unlike atoms that have enough within that reach, mostly with only their own and the nearest others, and DFT relaxed what the easiest of those left behind. That had no further search, so each value is an upper bound on its reaction's energy in this cell. A lone atom was taken from a modified site. Bonds and moves are net changes, since a like atom can drop into the hole. Only these products were tried.", "from_this_surface": [{"leaves_as": "GeBr₄(g)", "its_unpaired_electrons_in_r²SCAN+rVV10": 0, "energy_eV": {"r²SCAN+rVV10": 1.14, "RPBE": -0.93, "rev-vdW-DF2": 0.92, "HSE06": -0.13}, "methods_on_the_sign": "they disagree, though the two with dispersion agree", "bonds_cut": {"Ge–Br": 3, "Ge–O": 1}, "net_bonds_gained_by_the_rest": {"Ge–O": 1, "Ge–Br": 1}, "its_ligands": "It had 3 of its 4 ligands, but by the net change it left 1 of those behind, and took 2 from other atoms.", "atoms_tried": 4, "largest_move_of_the_rest_Å": 2.71}]}, "the_modified_layer": {"about": "All in r²SCAN+rVV10, as means over each group. For the surface's own atoms, two numbers are the values before and after the modification. Bonds are judged by distance. A back bond joins two of the starting surface's atoms, other than H and terminal groups, and counts as broken once it's 25% longer or another atom has gone into it. ICOHP (more negative for a stronger covalent bond, and not a bond energy) and the bond order ICOBI come from our DFT code's own, still provisional projection, and compare only between bonds of the same elements. Bader's charges are left out where their basins are in doubt. Löwdin's depend on the projection, and show only trends.", "added_atoms": [{"atoms": "10 Br, bonded to 1 Ge", "height_over_those_Å": 1.04, "Bader_charge_e": -0.4, "Löwdin_charge_e": -0.13, "Br–Ge": {"length_Å": 2.274, "ICOHP_eV": -6.38, "ICOBI": 0.92}}, {"atoms": "2 Br, bonded to 1 Ge, with at least one of those over 0.6 Å above it", "height_over_those_Å": -1.05, "Bader_charge_e": -0.39, "Löwdin_charge_e": -0.11, "Br–Ge": {"length_Å": 2.276, "ICOHP_eV": -6.25, "ICOBI": 0.92}}], "lowest_and_highest_added_atom_over_the_starting_top_Å": [0.26, 5.11], "mean_distance_to_the_nearest_like_added_atom_Å": {"Br": 3.65}, "the_surface's_atoms": [{"atoms": "2 Ge, bonded to 1 Br of the added atoms", "rise_Å": -0.39, "Bader_charge_e": [2.56, 2.27], "change_of_Löwdin_charge_e": -0.18, "back_bonds_an_atom": {"before": 6.0, "kept": 3.0, "broken": 1.5, "lost_in_the_exchange": 1.5}, "kept_back_bonds": {"to": "O", "length_Å": [1.977, 1.762], "ICOHP_eV": [-4.57, -7.61], "ICOBI": [0.432, 0.767]}}, {"atoms": "1 lifted Ge, bonded to 1 Br of the added atoms", "rise_Å": 1.89, "Bader_charge_e": [2.56, 2.31], "change_of_Löwdin_charge_e": -0.14, "back_bonds_an_atom": {"before": 6.0, "kept": 3.0, "broken": 3.0}, "kept_back_bonds": {"to": "O", "length_Å": [1.844, 1.743], "ICOHP_eV": [-6.65, -7.79], "ICOBI": [0.623, 0.768]}}, {"atoms": "3 lifted Ge, bonded to 3 Br of the added atoms", "rise_Å": 4.24, "Bader_charge_e": [2.54, 1.82], "change_of_Löwdin_charge_e": -0.59, "back_bonds_an_atom": {"before": 5.7, "kept": 0.3, "broken": 3.7, "lost_in_the_exchange": 1.7, "new": {"O": 0.7}}, "kept_back_bonds": {"to": "O", "length_Å": [1.866, 1.756], "ICOHP_eV": [-6.11, -7.3], "ICOBI": [0.61, 0.77]}}], "broken_back_bonds_in_the_cell": 22}, "levels_eV": {"about": "The edges are the highest filled and lowest empty levels on the mesh, from the vacuum over the top face. The whole slab's are often states of its untreated back, so the upper half's take only levels with a third or more of their weight above about the starting slab's middle, and can jump by 1 eV or more as a level crosses that share. They are a thin slab's, which may be surface states, and aren't the bulk's ionisation energy or electron affinity.", "edges": {"r²SCAN+rVV10": {"before": {"whole_slab": [-8.27, -5.98], "upper_half": [-8.28, -5.98]}, "after": {"whole_slab": [-7.28, -4.97], "upper_half": [-7.28, -4.24]}}, "HSE06": {"before": {"whole_slab": [-9.12, -5.65], "upper_half": [-9.13, -5.65]}, "after": {"whole_slab": [-7.83, -4.63], "upper_half": [-7.83, -3.88]}}}, "rise_of_the_vacuum_level_over_the_held_atoms'_potential": {"r²SCAN+rVV10": -0.9, "RPBE": -0.81, "rev-vdW-DF2": -0.92, "HSE06": -0.91}}, "other_structures": {"others_that_r²SCAN+rVV10_relaxed_to_within_0.01_to_0.2_eV_a_cell": 2}, "structure": {"about": "Relaxed in r²SCAN+rVV10, in Cartesian Å, and without its 102 deepest atoms.", "cell": [[10.619, 0.0, 0.0], [3.333, 10.083, 0.0], [0.0, 0.0, 31.0]], "added": ["Br 5.18 6.79 19.03", "Br 11.61 3.57 18.53", "Br 8.68 7.80 18.30", "Br 7.50 3.91 18.24", "Br 8.93 0.49 18.01", "Br 2.47 0.07 17.60", "Br 2.51 6.20 16.39", "Br 5.81 1.33 16.15", "Br 1.74 2.65 15.01", "Br 13.43 9.64 14.68", "Br 9.29 7.96 14.55", "Br 4.60 4.58 14.19"], "others": ["Ge 6.51 7.99 17.63", "Ge 7.81 2.11 16.87", "Ge 11.79 4.37 16.40", "O 6.28 7.38 16.00", "O 10.24 4.98 15.87", "O 8.78 2.55 15.47", "O 7.62 5.10 14.98", "Ge 9.07 4.16 14.86", "Ge 7.35 6.81 14.75", "O 6.48 6.84 13.25", "O 9.60 4.03 13.20", "O 7.68 0.15 13.02", "O 3.67 7.29 13.02", "O 4.83 0.69 13.02", "O 5.71 9.41 13.00", "O 11.82 5.70 13.00", "O 6.88 2.73 13.00", "Ge 12.61 9.72 12.56", "Ge 5.26 7.81 12.52", "Ge 6.41 1.16 12.46", "Ge 5.87 4.04 12.38", "Ge 2.29 6.71 12.15", "Ge 10.36 5.15 12.13", "Ge 3.42 0.34 12.05", "O 12.01 8.19 11.67", "O 9.46 6.49 11.51", "O 10.58 0.07 11.51", "O 6.91 5.05 11.45", "O 2.45 1.61 11.43", "O 4.68 3.25 11.38", "O 5.20 7.57 10.75", "O 11.08 4.22 10.75", "O 7.46 9.33 10.75", "O 2.86 5.86 10.71", "O 6.44 0.89 10.69", "O 8.78 2.48 10.64"]}, "run_times": ["r²SCAN+rVV10 relaxation of the starting surface in our DFT code, with other functionals' single points (144 atoms): 1,311 s on 16 vCPUs (Intel Xeon).", "r²SCAN+rVV10 relaxations of a gas in our DFT code, with other functionals' single points, 5 runs (2 to 5 atoms): 87 to 800 s each on 8 vCPUs (AMD EPYC).", "relaxations with the treatment undone, on the learned potential PET-MAD-S (1.6): 123 s on 16 vCPUs (Intel Xeon 6975P-C).", "HSE06 single points in our DFT code, from r²SCAN+rVV10's states, 2 runs (144 to 150 atoms): 51 to 81 s each on one H100.", "basin hopping on the learned potentials PET-MAD-XS and PET-MAD-S (1.6), 3 runs (150 atoms): 4,267 to 8,464 s each on 16 vCPUs (AMD EPYC, Intel Xeon).", "random changes to structures, with no calculation: 13 s on 4 vCPUs (AMD EPYC).", "relaxations with a learned potential, and not DFT, 4 runs (150 atoms): 1 to 31 s each on one shared H100.", "r²SCAN+rVV10 relaxations of a coverage's candidates in our DFT code, with other functionals' single points (150 atoms): 2,711 s on 16 vCPUs (Intel Xeon 6975P-C).", "r²SCAN+rVV10 relaxations of the surfaces that products leave behind, in our DFT code, with other functionals' single points (145 atoms): 781 s on 16 vCPUs (Intel Xeon 6975P-C)."]}